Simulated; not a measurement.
{"material": "amorphous Ta₅₉Si₃₁Sr₁₀ oxide", "family": "amorphous high-κ oxides", "design": {"base": "Ta", "second": "Sr", "second_percent": 10, "third": "Si", "third_percent": 31, "fourth": null, "fourth_percent": 0, "nitrogen": 0}, "nominal_atomic_percent": {"O": 68.7, "Si": 9.7, "Sr": 3.13, "Ta": 18.47}, "method": "One cell of this glass, which learned potentials quenched from the melt and DFT then relaxed. One cell's values scatter about the glass's. Springs kept the hot anions from pairing. So fast a quench leaves more disorder than a real glass has, and the composition may really crystallise or unmix. VASP then calculated the cells in r²SCAN+rVV10 at one k-point, without spin. A cell counts as relaxed if no force is over 0.15 eV/Å. A learned potential proposes how the ions follow a strain or a field, and directions in which it slides are pinned. That can leave one cell's modulus a fifth too high. The moduli are Voigt's averages, an upper bound. Neighbours are counted within 1.32 times the cation's usual distance to its three nearest anions, and their means are over the cations. The mean bond length averages each kind of bond's median. The formation energy is from the elements' crystals and molecules, whose runs had their own cutoff and k-meshes, with no correction. The electrons' responses are plain r²SCAN's. The spectrum is of independent electrons on a finer mesh, with the empty bands raised by HSE06's shift. Tauc's line is fitted where α is 30,000 to 200,000 per cm, and no gap is given where it ends well below the cells' lowest transitions. The index is at 633 nm, from ε∞ in a finite field, with that spectrum's dispersion.", "check_against_measurements": {"summary": "Against measurements on dense films and bulk glasses of oxides and oxynitrides, this method's mean error, and its root-mean-square error in a change, were: density 1% low and 5% (45 cases); Young's modulus 18% low and 21% (29 cases); index 1% high and 3% (34 cases); dielectric constant κ 3% low and 37% (76 cases); Tauc gap 13% low and 23% (31 cases, and 1 with no value). Over amorphous materials of all sorts, they were 1% high and 2% for 50 bond lengths, and 1% high and 13% for 53 coordination numbers. No formation energy or thermal conductivity was compared.", "properties": {"density": {"bar": "met", "least_change_taken_as_resolved": "12%"}, "Young's modulus": {"bar": "missed, with an error in a change of 21% (23% among films), against a bar of 11% and 64% for predicting no change", "least_change_taken_as_resolved": "26%"}, "refractive index": {"bar": "missed, with an error in a change of 4.1% among films, against a bar of 3.5% and 19% for predicting no change", "least_change_taken_as_resolved": "7%"}, "dielectric constant κ": {"bar": "missed, with an error in a change of 37% (45% among films), against a bar of 15% and 90% for predicting no change", "least_change_taken_as_resolved": "57%"}, "Tauc gap": {"bar": "missed, with an error in a change of 23%, against a bar of 9% and 39% for predicting no change", "least_change_taken_as_resolved": "26%"}, "mean bond length": {"bar": "missed, with an error in a change of 2.7% among films, against a bar of 2% and 22% for predicting no change", "least_change_taken_as_resolved": "4%"}, "mean coordination number": {"bar": "missed, with an error in a change of 13% (15% among films), against a bar of 10% and 69% for predicting no change", "least_change_taken_as_resolved": "17%"}}}, "atoms_in_the_cell": {"O": 66, "Si": 9, "Sr": 3, "Ta": 18}, "density_g_per_cm3": 5.623, "youngs_modulus_gpa": 62.116, "mean_coordination": 5.167, "mean_bond_length_angstrom": 1.953, "formation_energy_ev_per_atom": -3.026, "static_dielectric_constant": 14.009, "refractive_index": 1.871, "tauc_gap_ev": 4.663, "bulk_modulus_gpa": 48.404, "shear_modulus_gpa": 24.149, "electronic_dielectric_constant": 3.382, "hse06_gap_between_levels_at_gamma_ev": 4.755, "failures": [], "structure_from_the_learned_potential": {"cubic_cell_side_angstrom": 11.273, "positions_angstrom": {"O": [[3.739, 8.084, 7.514], [3.084, 0.949, 4.674], [9.275, 8.154, 9.962], [7.439, 0.548, 7.023], [5.499, 1.123, 8.925], [9.478, 2.101, 4.898], [0.35, 3.085, 2.685], [4.842, 5.254, 9.176], [3.496, 10.554, 8.362], [10.191, 4.503, 4.325], [7.315, 6.943, 8.638], [11.068, 6.624, 8.443], [10.054, 5.44, 1.309], [10.62, 9.761, 8.096], [7.899, 4.182, 5.308], [7.403, 4.142, 10.703], [10.362, 10.293, 5.468], [9.419, 0.022, 3.231], [0.679, 5.376, 5.992], [4.749, 10.53, 3.209], [1.343, 2.49, 0.439], [7.589, 1.123, 10.931], [5.299, 0.058, 5.709], [10.874, 1.224, 9.871], [5.513, 5.141, 5.689], [1.822, 3.336, 4.925], [3.156, 3.099, 9.498], [1.328, 5.2, 2.205], [3.417, 9.638, 11.238], [2.636, 11.208, 1.98], [2.493, 8.477, 2.705], [7.226, 0.997, 4.341], [7.723, 10.214, 9.156], [3.369, 9.73, 5.263], [6.222, 3.073, 1.548], [2.153, 5.144, 8.267], [9.84, 3.012, 0.377], [8.461, 2.251, 8.826], [3.163, 2.479, 2.428], [3.305, 1.763, 7.287], [0.026, 9.337, 3.271], [4.347, 1.476, 11.149], [3.968, 4.469, 0.381], [1.682, 8.827, 8.724], [10.159, 0.9, 7.233], [1.307, 5.043, 10.905], [6.572, 6.817, 11.04], [1.233, 11.187, 6.694], [8.436, 2.395, 2.46], [0.378, 8.368, 11.028], [0.594, 0.633, 3.913], [7.549, 7.161, 2.273], [0.797, 2.687, 7.357], [5.139, 8.311, 1.606], [6.05, 2.567, 6.147], [7.416, 9.017, 0.447], [2.284, 6.262, 4.299], [5.457, 8.813, 9.532], [10.841, 3.984, 9.266], [11.137, 6.756, 3.685], [3.225, 6.979, 10.181], [1.272, 8.386, 5.933], [9.906, 3.856, 6.951], [0.318, 0.429, 1.08], [2.017, 0.576, 10.07], [6.998, 4.378, 7.821]], "Si": [[6.534, 1.071, 5.798], [10.752, 10.69, 3.946], [6.598, 7.767, 1.165], [0.778, 1.139, 10.961], [6.539, 4.116, 6.26], [4.157, 11.006, 4.638], [9.426, 3.626, 5.436], [8.648, 1.377, 3.689], [10.875, 10.795, 6.905]], "Sr": [[3.506, 5.925, 6.37], [8.116, 5.055, 2.961], [9.968, 7.967, 1.459]], "Ta": [[4.428, 2.83, 1.105], [0.339, 4.967, 7.755], [7.288, 0.733, 8.914], [7.396, 8.463, 9.861], [3.614, 8.729, 9.61], [10.301, 2.347, 8.466], [3.685, 9.591, 1.877], [0.84, 4.798, 4.006], [0.143, 4.25, 0.985], [2.976, 5.053, 10.064], [8.026, 2.669, 0.529], [2.596, 9.447, 6.991], [6.645, 5.352, 9.407], [11.116, 8.319, 9.32], [3.568, 1.316, 9.242], [1.951, 1.788, 6.068], [1.254, 7.867, 4.106], [1.473, 1.41, 2.352]]}}, "structure_relaxed_by_dft": {"cubic_cell_side_angstrom": 11.256, "positions_angstrom": {"O": [[3.759, 8.09, 7.488], [3.082, 0.949, 4.661], [9.281, 8.148, 9.984], [7.438, 0.579, 7.003], [5.496, 1.129, 8.915], [9.476, 2.092, 4.899], [0.34, 3.091, 2.684], [4.838, 5.257, 9.145], [3.486, 10.549, 8.35], [10.163, 4.509, 4.315], [7.345, 6.925, 8.621], [11.038, 6.626, 8.421], [10.028, 5.44, 1.295], [10.612, 9.761, 8.11], [7.874, 4.147, 5.297], [7.393, 4.127, 10.698], [10.327, 10.277, 5.481], [9.4, 0.01, 3.237], [0.676, 5.373, 5.969], [4.756, 10.513, 3.191], [1.343, 2.483, 0.442], [7.567, 1.091, 10.919], [5.284, 0.028, 5.704], [10.846, 1.211, 9.866], [5.503, 5.137, 5.653], [1.822, 3.334, 4.912], [3.139, 3.095, 9.481], [1.327, 5.198, 2.186], [3.448, 9.657, 11.207], [2.617, 11.181, 2.002], [2.493, 8.444, 2.676], [7.2, 1.009, 4.331], [7.738, 10.192, 9.109], [3.328, 9.702, 5.219], [6.226, 3.071, 1.57], [2.15, 5.149, 8.251], [9.828, 2.997, 0.374], [8.442, 2.276, 8.833], [3.145, 2.486, 2.439], [3.305, 1.755, 7.27], [0.047, 9.336, 3.286], [4.329, 1.478, 11.135], [3.973, 4.452, 0.377], [1.697, 8.795, 8.7], [10.128, 0.912, 7.233], [1.317, 5.043, 10.883], [6.572, 6.789, 11.015], [1.228, 11.172, 6.698], [8.445, 2.391, 2.461], [0.42, 8.358, 11.024], [0.588, 0.65, 3.954], [7.557, 7.154, 2.262], [0.796, 2.694, 7.347], [5.123, 8.26, 1.601], [5.989, 2.561, 6.125], [7.378, 9.012, 0.431], [2.292, 6.25, 4.286], [5.458, 8.791, 9.492], [10.843, 3.991, 9.271], [11.132, 6.75, 3.677], [3.226, 6.976, 10.172], [1.256, 8.369, 5.942], [9.888, 3.857, 6.946], [0.309, 0.424, 1.096], [2.007, 0.561, 10.061], [6.979, 4.361, 7.802]], "Si": [[6.499, 1.068, 5.789], [10.735, 10.68, 3.965], [6.59, 7.745, 1.154], [0.771, 1.126, 10.954], [6.509, 4.1, 6.246], [4.145, 10.976, 4.618], [9.408, 3.621, 5.427], [8.633, 1.37, 3.693], [10.851, 10.789, 6.912]], "Sr": [[3.504, 5.922, 6.357], [8.068, 5.038, 2.956], [9.964, 7.965, 1.453]], "Ta": [[4.427, 2.822, 1.122], [0.335, 4.97, 7.738], [7.29, 0.736, 8.902], [7.388, 8.455, 9.83], [3.608, 8.723, 9.586], [10.286, 2.359, 8.47], [3.691, 9.567, 1.861], [0.837, 4.793, 3.987], [0.139, 4.251, 0.966], [2.991, 5.045, 10.04], [8.011, 2.647, 0.533], [2.586, 9.433, 6.972], [6.646, 5.343, 9.396], [11.101, 8.311, 9.323], [3.563, 1.303, 9.227], [1.942, 1.783, 6.055], [1.27, 7.866, 4.099], [1.472, 1.41, 2.365]]}}, "run_times": ["melt and quench on the learned potential PET-MAD-S 1.6 (with VASP's single points, to correct its pressure), 6 runs (96 to 99 atoms): 4,209 to 9,632 s each on 4 vCPUs (AMD EPYC, Intel Xeon).", "r²SCAN+rVV10 relaxation in VASP, 6 runs (96 to 99 atoms): 446 to 1,590 s each on 16 vCPUs (AMD EPYC).", "r²SCAN response to a field in VASP, 4 runs (96 to 99 atoms): 1,288 to 2,613 s each on 16 vCPUs (AMD EPYC, Intel Xeon).", "r²SCAN response to a field in VASP (again, by damped steps, as the Born charges had missed their sum rule), 2 runs (96 to 99 atoms): 2,169 to 3,886 s each on 16 vCPUs (AMD EPYC, Intel Xeon).", "r²SCAN+rVV10 force constants in VASP, 4 runs (96 to 99 atoms): 541 to 961 s each on 16 vCPUs (AMD EPYC).", "r²SCAN+rVV10 elastic constants in VASP, 6 runs (96 to 99 atoms): 895 to 1,697 s each on 16 vCPUs (AMD EPYC, Intel Xeon).", "HSE06 levels in VASP, 4 runs (96 to 99 atoms): 265 to 303 s each on 16 vCPUs (AMD EPYC, Intel Xeon).", "r²SCAN optical spectrum in VASP, 4 runs (96 to 99 atoms): 664 to 1,062 s each on 16 vCPUs (AMD EPYC)."]}